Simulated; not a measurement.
{"material": "amorphous Al₂O₃ on GaAs", "family": "amorphous oxides melted in DFT on cubic channels", "design": {"channel": "GaAs", "host": "Al", "guest": null, "share": 0.5, "nitrogen": 0}, "what": "one periodic stack of amorphous Al₂O₃ and GaAs(001), with two interfaces", "formula": "Al62Ga48As40O105", "method": "A stack is periodic, with two abrupt interfaces on GaAs(001), and has no native oxide, interlayer, hydrogen or fixed charge. Both of the channel's faces end in Ga. The insulator has just enough extra anions to take the electrons of the faces' cut bonds. The insulator was first melted and quenched between the faces by the learned potential PET-MAD. It was melted again by Langevin dynamics in r²SCAN (420 eV, Γ point, steps of 3 fs, every mass set to 25 u), for 3.6 ps at 4500 K, and cooled over 8.1 ps. The channel was held as the potential had left it, and its outer three planes were freed below 1100 K. Then r²SCAN relaxed it for up to about eight steps at one k-point, with the channel's inner planes held, and lined up the two sides by the potentials at their atoms. The insulator's edges are medians over 6 cells of the glass alone, which PET-MAD quenched and r²SCAN relaxed. They are from PBE0 with 1/ε∞ of exact exchange, in one snapshot of PET-MAD's zero-point and 300 K vibrations. The channel's edges are HSE06's at r²SCAN's lattice, with the valence edge raised as spin–orbit coupling raises r²SCAN's. The code is our DFT code, but for the channel's lattice and spin–orbit shift and the glass's ε∞, which are VASP's.", "check_against_measurements": {"summary": "This method failed its check, on eight pairs whose measured values were already known, all by internal photoemission in one group. The insulator's conduction edge over the channel's valence edge was 0.46 eV off about its mean miss (root mean square), where 0.35 was asked. The same stacks gave about 0.6 without the DFT melt, and one value for every pair would give 0.22. The edge lay 0.4 eV too low on silicon, on average, with ZrO₂'s 0.9 eV too low, and 0.4 eV too high on Ge and GaAs. Barriers for holes weren't scored. The channel's gap, which the barrier for electrons subtracts, is unchecked, as are the density, the permittivity and the bonds.", "properties": {}}, "caveats": ["The channel's faces keep much of the shape that the potential gave them. In trials, about three quarters of silicon's bonds to the insulator outlasted the DFT melt, and a third of Ge's and GaAs's. A silica-rich glass may melt only in part, as half or more of a silica layer's bonds outlasted it too.", "A stack has a gap if r²SCAN gives it over 0.3 eV at its one k-point. The others are averaged in, and the mean is unsound if they are the majority.", "By our own rule, a cell is partly crystallised if its cations' strongest Bragg peak is over half a perfect crystal's. Glassy ones have 0.15 to 0.4 of it, and some lie between.", "The hybrid's gaps of these glasses can miss those of real films by about 2 eV either way. Silica's is 9.9 eV against a measured 8.9 (Afanas'ev and Stesmans, 2000)."], "against_photoemission": "In this design's mean, the insulator's conduction edge over the channel's valence edge is 0.31 eV above one group's measured value, and the barrier for holes is 0.88 eV above what follows from that group's gap of the insulator. Without the DFT melt, the insulator's conduction edge over the channel's valence edge is 0.15 eV above one group's measured value, and the barrier for holes is 1.05 eV above what follows from that group's gap of the insulator.", "this_stack": {"electron_barrier_ev": 2.373, "hole_barrier_ev": 3.646, "r2scan_gap_at_one_k_point_ev": 1.683}, "mean_of_all_stacks": {"electron_barrier_ev": 2.508, "hole_barrier_ev": 3.51, "percent_with_a_gap": 100.0}, "partly_crystallised": false, "strongest_bragg_peak_of_the_cations": 0.217, "mean_atom_of_the_channel_faces": {"bonds_to_insulator_anions": 2.125, "bonds_to_insulator_cations": 0.375, "bonds_along_the_face": 0.0, "share_with_under_four_bonds": 0.062}, "largest_force_left_ev_angstrom": 0.108, "without_the_dft_melt": {"electron_barrier_ev": 2.095, "hole_barrier_ev": 3.923}, "share_of_face_bonds_that_outlasted_the_dft_melt": 0.26, "share_of_insulator_bonds_that_outlasted_it": 0.11, "oxygen_oxygen_bonds": 0, "structure_from_learned_potential": {"lattice_angstrom": [[11.336, 0.0, 0.0], [0.0, 11.336, 0.0], [0.0, 0.0, 31.165]], "sites_fractional": [["Ga", 0.015, 0.0337, 0.4667], ["Ga", 0.3163, 0.2942, 0.4593], ["Ga", 0.0538, 0.5031, 0.4732], ["Ga", 0.2274, 0.7524, 0.4433], ["Ga", 0.5154, 0.0156, 0.4536], ["Ga", 0.7357, 0.2482, 0.4446], ["Ga", 0.4903, 0.5466, 0.4601], ["Ga", 0.7235, 0.7085, 0.4458], ["As", 0.1468, 0.3806, 0.4167], ["As", 0.379, 0.1302, 0.411], ["As", 0.0988, 0.8896, 0.4097], ["As", 0.3721, 0.6354, 0.4041], ["As", 0.6191, 0.3966, 0.4098], ["As", 0.884, 0.1284, 0.4111], ["As", 0.6305, 0.8761, 0.41], ["As", 0.8934, 0.6106, 0.4163], ["Ga", 0.0078, 0.2549, 0.3666], ["Ga", 0.2448, 0.0002, 0.3664], ["Ga", 0.9932, 0.7494, 0.3653], ["Ga", 0.2521, 0.5007, 0.3634], ["Ga", 0.5056, 0.256, 0.3647], ["Ga", 0.7579, 0.0039, 0.3643], ["Ga", 0.5031, 0.7555, 0.3622], ["Ga", 0.7562, 0.5004, 0.3648], ["As", 0.125, 0.125, 0.3183], ["As", 0.375, 0.375, 0.3183], ["As", 0.125, 0.625, 0.3183], ["As", 0.375, 0.875, 0.3183], ["As", 0.625, 0.125, 0.3183], ["As", 0.875, 0.375, 0.3183], ["As", 0.625, 0.625, 0.3183], ["As", 0.875, 0.875, 0.3183], ["Ga", 0.0, 0.0, 0.2728], ["Ga", 0.25, 0.25, 0.2728], ["Ga", 0.0, 0.5, 0.2728], ["Ga", 0.25, 0.75, 0.2728], ["Ga", 0.5, 0.0, 0.2728], ["Ga", 0.75, 0.25, 0.2728], ["Ga", 0.5, 0.5, 0.2728], ["Ga", 0.75, 0.75, 0.2728], ["As", 0.125, 0.375, 0.2273], ["As", 0.375, 0.125, 0.2273], ["As", 0.125, 0.875, 0.2273], ["As", 0.375, 0.625, 0.2273], ["As", 0.625, 0.375, 0.2273], ["As", 0.875, 0.125, 0.2273], ["As", 0.625, 0.875, 0.2273], ["As", 0.875, 0.625, 0.2273], ["Ga", 0.0, 0.25, 0.1819], ["Ga", 0.25, 0.0, 0.1819], ["Ga", 0.0, 0.75, 0.1819], ["Ga", 0.25, 0.5, 0.1819], ["Ga", 0.5, 0.25, 0.1819], ["Ga", 0.75, 0.0, 0.1819], ["Ga", 0.5, 0.75, 0.1819], ["Ga", 0.75, 0.5, 0.1819], ["As", 0.125, 0.125, 0.1364], ["As", 0.375, 0.375, 0.1364], ["As", 0.125, 0.625, 0.1364], ["As", 0.375, 0.875, 0.1364], ["As", 0.625, 0.125, 0.1364], ["As", 0.875, 0.375, 0.1364], ["As", 0.625, 0.625, 0.1364], ["As", 0.875, 0.875, 0.1364], ["Ga", 0.9928, 0.0112, 0.0905], ["Ga", 0.2492, 0.2504, 0.0897], ["Ga", 0.9931, 0.5023, 0.0915], ["Ga", 0.2505, 0.7518, 0.0928], ["Ga", 0.4969, 0.0042, 0.0909], ["Ga", 0.7503, 0.2564, 0.0896], ["Ga", 0.4953, 0.505, 0.0906], ["Ga", 0.742, 0.7609, 0.0916], ["As", 0.1172, 0.3781, 0.0466], ["As", 0.3757, 0.1244, 0.0434], ["As", 0.1308, 0.8849, 0.0507], ["As", 0.376, 0.6377, 0.0445], ["As", 0.6289, 0.3949, 0.0439], ["As", 0.8782, 0.1427, 0.0415], ["As", 0.6245, 0.8912, 0.043], ["As", 0.8669, 0.637, 0.0486], ["Ga", 0.013, 0.2637, 0.9904], ["Ga", 0.2722, 0.9653, 0.0007], ["Ga", 0.9954, 0.7692, 0.0103], ["Ga", 0.2139, 0.536, 0.0097], ["Ga", 0.5108, 0.2573, 0.0041], ["Ga", 0.728, 0.0417, 0.9979], ["Ga", 0.499, 0.7685, 0.9975], ["Ga", 0.7203, 0.5601, 0.0001], ["O", 0.9892, 0.0253, 0.715], ["O", 0.6117, 0.6656, 0.973], ["O", 0.4337, 0.4024, 0.4815], ["O", 0.4918, 0.3346, 0.8304], ["O", 0.7829, 0.2625, 0.5053], ["O", 0.0584, 0.8481, 0.763], ["O", 0.2717, 0.5076, 0.6537], ["O", 0.1919, 0.6775, 0.7452], ["O", 0.3955, 0.8812, 0.9721], ["O", 0.3233, 0.2562, 0.5188], ["O", 0.0241, 0.3616, 0.6352], ["Al", 0.3633, 0.4469, 0.9304], ["Al", 0.1057, 0.9556, 0.674], ["O", 0.3193, 0.2866, 0.6659], ["O", 0.4771, 0.4261, 0.6884], ["Al", 0.3301, 0.6442, 0.7729], ["Al", 0.5661, 0.178, 0.7105], ["Al", 0.8464, 0.0962, 0.6979], ["Al", 0.4074, 0.2248, 0.8634], ["Al", 0.0257, 0.2031, 0.6185], ["Al", 0.655, 0.3838, 0.58], ["O", 0.5769, 0.1717, 0.8756], ["Al", 0.7963, 0.8371, 0.637], ["O", 0.2174, 0.9958, 0.9457], ["O", 0.9886, 0.4146, 0.5152], ["Al", 0.5958, 0.9307, 0.5499], ["O", 0.8591, 0.93, 0.6009], ["Al", 0.9355, 0.2669, 0.9034], ["O", 0.5347, 0.1785, 0.6537], ["Al", 0.1485, 0.8727, 0.8897], ["Al", 0.0446, 0.6219, 0.7399], ["O", 0.2598, 0.9804, 0.7823], ["O", 0.3924, 0.3315, 0.9717], ["Al", 0.8905, 0.9386, 0.9296], ["O", 0.6824, 0.1916, 0.805], ["O", 0.4771, 0.5344, 0.9219], ["Al", 0.3538, 0.9229, 0.8214], ["O", 0.3805, 0.1238, 0.9125], ["Al", 0.0384, 0.1495, 0.7535], ["O", 0.76, 0.5258, 0.9419], ["O", 0.0188, 0.8274, 0.6791], ["Al", 0.6656, 0.3222, 0.8458], ["O", 0.8969, 0.6899, 0.7334], ["O", 0.8525, 0.6915, 0.6445], ["O", 0.095, 0.6456, 0.9911], ["O", 0.5831, 0.4793, 0.5453], ["O", 0.119, 0.1126, 0.6554], ["O", 0.6424, 0.8165, 0.6473], ["O", 0.8123, 0.3755, 0.5854], ["O", 0.2857, 0.1866, 0.8257], ["Al", 0.7623, 0.2723, 0.7652], ["Al", 0.3218, 0.1245, 0.7719], ["O", 0.1495, 0.1846, 0.5817], ["O", 0.2299, 0.5125, 0.9484], ["Al", 0.9942, 0.9192, 0.8065], ["O", 0.9846, 0.6215, 0.9121], ["O", 0.8548, 0.8947, 0.7806], ["O", 0.9271, 0.1764, 0.5703], ["Al", 0.7121, 0.8417, 0.789], ["Al", 0.8697, 0.0258, 0.5575], ["O", 0.6616, 0.5914, 0.7101], ["O", 0.4921, 0.9483, 0.6853], ["O", 0.6661, 0.6917, 0.7957], ["O", 0.0296, 0.9696, 0.9054], ["O", 0.3675, 0.7938, 0.6363], ["Al", 0.3227, 0.4088, 0.7011], ["O", 0.3238, 0.7815, 0.8], ["O", 0.3221, 0.3306, 0.8956], ["O", 0.1641, 0.2109, 0.9639], ["O", 0.0853, 0.2861, 0.7911], ["O", 0.8789, 0.1974, 0.6541], ["O", 0.1927, 0.1529, 0.735], ["Al", 0.2739, 0.6419, 0.526], ["O", 0.858, 0.6147, 0.8397], ["Al", 0.6984, 0.6061, 0.8399], ["Al", 0.3854, 0.9626, 0.9186], ["O", 0.9515, 0.1494, 0.9472], ["O", 0.4769, 0.6295, 0.5969], ["Al", 0.4758, 0.0402, 0.6394], ["Al", 0.8988, 0.4903, 0.9189], ["O", 0.4205, 0.6361, 0.5071], ["O", 0.4227, 0.7247, 0.7259], ["O", 0.8849, 0.1991, 0.7432], ["O", 0.7887, 0.3897, 0.8017], ["O", 0.6535, 0.3071, 0.7252], ["O", 0.8071, 0.4532, 0.6796], ["Al", 0.1284, 0.1862, 0.8314], ["Al", 0.664, 0.1709, 0.5216], ["O", 0.1248, 0.1408, 0.484], ["O", 0.1231, 0.6837, 0.6127], ["O", 0.4269, 0.1446, 0.7314], ["O", 0.8089, 0.9113, 0.6893], ["Al", 0.6794, 0.1533, 0.9191], ["O", 0.7775, 0.2499, 0.8915], ["O", 0.2704, 0.5137, 0.8036], ["O", 0.6285, 0.6313, 0.4833], ["Al", 0.121, 0.4656, 0.6627], ["O", 0.0263, 0.5782, 0.6831], ["Al", 0.4689, 0.3213, 0.6425], ["Al", 0.6373, 0.4389, 0.6895], ["Al", 0.0113, 0.7009, 0.6475], ["O", 0.328, 0.0695, 0.6415], ["O", 0.2386, 0.8989, 0.7038], ["O", 0.1625, 0.4219, 0.7156], ["Al", 0.9159, 0.4712, 0.8192], ["O", 0.0366, 0.8184, 0.8483], ["Al", 0.1697, 0.4131, 0.7729], ["Al", 0.2064, 0.1603, 0.5294], ["Al", 0.5496, 0.6328, 0.5402], ["O", 0.8263, 0.8326, 0.8924], ["O", 0.4148, 0.3802, 0.5939], ["O", 0.6453, 0.698, 0.8822], ["O", 0.3062, 0.8686, 0.4705], ["Al", 0.6012, 0.0746, 0.8291], ["O", 0.6186, 0.14, 0.4695], ["O", 0.6616, 0.4749, 0.8663], ["O", 0.5763, 0.2598, 0.5538], ["Al", 0.3027, 0.2327, 0.9411], ["Al", 0.9284, 0.7239, 0.8723], ["Al", 0.5678, 0.6751, 0.7467], ["Al", 0.4473, 0.3551, 0.5374], ["O", 0.7089, 0.0386, 0.5463], ["Al", 0.3791, 0.8382, 0.69], ["Al", 0.0953, 0.0974, 0.9301], ["O", 0.2892, 0.9282, 0.8723], ["Al", 0.2117, 0.8417, 0.7575], ["O", 0.2739, 0.0269, 0.5498], ["O", 0.1908, 0.7486, 0.9146], ["O", 0.6712, 0.9319, 0.834], ["O", 0.6239, 0.1684, 0.9723], ["O", 0.5125, 0.9499, 0.5968], ["O", 0.9539, 0.3724, 0.9497], ["O", 0.7519, 0.0172, 0.935], ["Al", 0.338, 0.9094, 0.5213], ["Al", 0.2168, 0.0547, 0.6029], ["O", 0.1559, 0.92, 0.6191], ["Al", 0.2305, 0.7883, 0.6057], ["O", 0.0402, 0.0693, 0.8061], ["Al", 0.6452, 0.9179, 0.6963], ["Al", 0.8962, 0.3143, 0.54], ["O", 0.459, 0.038, 0.8142], ["O", 0.4751, 0.5657, 0.7769], ["Al", 0.8156, 0.6074, 0.6928], ["Al", 0.4105, 0.4322, 0.7963], ["O", 0.332, 0.3547, 0.7566], ["Al", 0.6608, 0.8548, 0.886], ["O", 0.9109, 0.8704, 0.9781], ["O", 0.9363, 0.9756, 0.5117], ["O", 0.0739, 0.199, 0.8831], ["O", 0.2602, 0.5327, 0.5624], ["Al", 0.6188, 0.5796, 0.9191], ["Al", 0.9285, 0.8559, 0.7266], ["Al", 0.5174, 0.7799, 0.6114], ["O", 0.9382, 0.4088, 0.8712], ["O", 0.4889, 0.9605, 0.5104], ["O", 0.0278, 0.5113, 0.7812], ["O", 0.1635, 0.6339, 0.4846], ["Al", 0.2624, 0.1563, 0.684], ["O", 0.6857, 0.0745, 0.7104], ["O", 0.2863, 0.7862, 0.5525], ["Al", 0.3547, 0.5245, 0.6049], ["O", 0.6033, 0.7764, 0.5589], ["Al", 0.8618, 0.3537, 0.6409], ["Al", 0.1293, 0.63, 0.9362], ["O", 0.6254, 0.3815, 0.6349], ["O", 0.6278, 0.834, 0.7425], ["O", 0.5304, 0.9194, 0.9031]]}, "structure_after_r2scan_melt": {"lattice_angstrom": [[11.336, 0.0, 0.0], [0.0, 11.336, 0.0], [0.0, 0.0, 31.165]], "sites_fractional": [["Ga", 0.9958, 0.0259, 0.4726], ["Ga", 0.3086, 0.2722, 0.4629], ["Ga", 0.0625, 0.5144, 0.4684], ["Ga", 0.2429, 0.755, 0.4492], ["Ga", 0.5161, 0.9877, 0.4651], ["Ga", 0.7248, 0.2201, 0.4468], ["Ga", 0.4924, 0.498, 0.4597], ["Ga", 0.7145, 0.6959, 0.4422], ["As", 0.1476, 0.3703, 0.4174], ["As", 0.3923, 0.122, 0.4121], ["As", 0.1182, 0.8998, 0.4152], ["As", 0.3737, 0.6222, 0.4096], ["As", 0.6173, 0.3782, 0.4115], ["As", 0.8752, 0.1168, 0.4087], ["As", 0.6235, 0.8673, 0.4099], ["As", 0.888, 0.6083, 0.4109], ["Ga", 0.0043, 0.2492, 0.3665], ["Ga", 0.2517, 0.0082, 0.3675], ["Ga", 0.9987, 0.759, 0.3683], ["Ga", 0.2467, 0.5, 0.3651], ["Ga", 0.4983, 0.248, 0.363], ["Ga", 0.7494, 0.9941, 0.3643], ["Ga", 0.5003, 0.7477, 0.3627], ["Ga", 0.7538, 0.4977, 0.3645], ["As", 0.125, 0.125, 0.3183], ["As", 0.375, 0.375, 0.3183], ["As", 0.125, 0.625, 0.3183], ["As", 0.375, 0.875, 0.3183], ["As", 0.625, 0.125, 0.3183], ["As", 0.875, 0.375, 0.3183], ["As", 0.625, 0.625, 0.3183], ["As", 0.875, 0.875, 0.3183], ["Ga", 0.0, 0.0, 0.2728], ["Ga", 0.25, 0.25, 0.2728], ["Ga", 0.0, 0.5, 0.2728], ["Ga", 0.25, 0.75, 0.2728], ["Ga", 0.5, 0.0, 0.2728], ["Ga", 0.75, 0.25, 0.2728], ["Ga", 0.5, 0.5, 0.2728], ["Ga", 0.75, 0.75, 0.2728], ["As", 0.125, 0.375, 0.2273], ["As", 0.375, 0.125, 0.2273], ["As", 0.125, 0.875, 0.2273], ["As", 0.375, 0.625, 0.2273], ["As", 0.625, 0.375, 0.2273], ["As", 0.875, 0.125, 0.2273], ["As", 0.625, 0.875, 0.2273], ["As", 0.875, 0.625, 0.2273], ["Ga", 0.0, 0.25, 0.1819], ["Ga", 0.25, 0.0, 0.1819], ["Ga", 0.0, 0.75, 0.1819], ["Ga", 0.25, 0.5, 0.1819], ["Ga", 0.5, 0.25, 0.1819], ["Ga", 0.75, 0.0, 0.1819], ["Ga", 0.5, 0.75, 0.1819], ["Ga", 0.75, 0.5, 0.1819], ["As", 0.125, 0.125, 0.1364], ["As", 0.375, 0.375, 0.1364], ["As", 0.125, 0.625, 0.1364], ["As", 0.375, 0.875, 0.1364], ["As", 0.625, 0.125, 0.1364], ["As", 0.875, 0.375, 0.1364], ["As", 0.625, 0.625, 0.1364], ["As", 0.875, 0.875, 0.1364], ["Ga", 0.9952, 0.0027, 0.0902], ["Ga", 0.2441, 0.2572, 0.0882], ["Ga", 0.9939, 0.5003, 0.0906], ["Ga", 0.252, 0.7479, 0.0889], ["Ga", 0.4949, 0.9997, 0.0888], ["Ga", 0.7524, 0.2474, 0.0898], ["Ga", 0.4989, 0.5, 0.0899], ["Ga", 0.7419, 0.761, 0.0919], ["As", 0.1105, 0.3777, 0.0402], ["As", 0.3742, 0.1323, 0.0403], ["As", 0.1279, 0.8802, 0.0457], ["As", 0.3681, 0.6138, 0.0413], ["As", 0.6293, 0.3798, 0.0449], ["As", 0.8648, 0.1169, 0.0406], ["As", 0.6167, 0.8736, 0.0425], ["As", 0.8646, 0.6316, 0.0493], ["Ga", 0.9933, 0.2399, 0.9962], ["Ga", 0.2312, 0.0221, 0.9986], ["Ga", 0.0092, 0.7341, 0.0083], ["Ga", 0.2223, 0.5132, 0.9919], ["Ga", 0.5222, 0.2479, 0.0001], ["Ga", 0.7175, 0.0109, 0.9935], ["Ga", 0.4962, 0.7356, 0.9987], ["Ga", 0.7293, 0.5316, 0.9984], ["O", 0.4535, 0.9017, 0.7027], ["O", 0.5072, 0.3153, 0.9438], ["O", 0.2912, 0.5866, 0.617], ["O", 0.94, 0.916, 0.8004], ["O", 0.4587, 0.2014, 0.5672], ["O", 0.8859, 0.8909, 0.5765], ["O", 0.4743, 0.7043, 0.6457], ["O", 0.8109, 0.4204, 0.6398], ["O", 0.4091, 0.8379, 0.968], ["O", 0.4914, 0.4649, 0.5882], ["O", 0.0938, 0.9545, 0.6196], ["Al", 0.5942, 0.6065, 0.917], ["Al", 0.9348, 0.2973, 0.5078], ["O", 0.3032, 0.4726, 0.6906], ["O", 0.9716, 0.2267, 0.763], ["Al", 0.4084, 0.1721, 0.8473], ["Al", 0.3858, 0.7777, 0.6841], ["Al", 0.8227, 0.1666, 0.7563], ["Al", 0.1259, 0.1, 0.9255], ["Al", 0.0469, 0.8917, 0.5687], ["Al", 0.8362, 0.5407, 0.535], ["O", 0.1326, 0.0245, 0.8424], ["Al", 0.6285, 0.7391, 0.644], ["O", 0.5407, 0.2221, 0.8183], ["O", 0.0896, 0.4534, 0.6261], ["Al", 0.6633, 0.446, 0.6056], ["O", 0.5509, 0.851, 0.5077], ["Al", 0.4317, 0.7061, 0.7736], ["O", 0.8364, 0.9649, 0.4973], ["Al", 0.0797, 0.6909, 0.9233], ["Al", 0.2015, 0.6232, 0.8121], ["O", 0.3846, 0.0273, 0.8207], ["O", 0.4703, 0.1173, 0.8942], ["Al", 0.923, 0.8929, 0.9159], ["O", 0.1649, 0.0446, 0.7545], ["O", 0.2347, 0.7211, 0.9133], ["Al", 0.4765, 0.9083, 0.8361], ["O", 0.7631, 0.9404, 0.9423], ["Al", 0.09, 0.1658, 0.7335], ["O", 0.4406, 0.5703, 0.907], ["O", 0.0761, 0.0127, 0.5316], ["Al", 0.6198, 0.5142, 0.7474], ["O", 0.7457, 0.8377, 0.7708], ["O", 0.6657, 0.5848, 0.6375], ["O", 0.1163, 0.633, 0.9788], ["O", 0.0366, 0.3002, 0.5521], ["O", 0.1956, 0.2816, 0.7359], ["O", 0.665, 0.8263, 0.6008], ["O", 0.3456, 0.9427, 0.5767], ["O", 0.8647, 0.032, 0.7251], ["Al", 0.987, 0.7051, 0.6958], ["Al", 0.5967, 0.8697, 0.7366], ["O", 0.4729, 0.6946, 0.556], ["O", 0.0364, 0.5161, 0.9109], ["Al", 0.062, 0.8736, 0.8328], ["O", 0.2774, 0.2901, 0.6558], ["O", 0.4052, 0.3483, 0.8621], ["O", 0.136, 0.534, 0.5252], ["Al", 0.7314, 0.0565, 0.6893], ["Al", 0.3451, 0.0922, 0.5486], ["O", 0.8563, 0.4142, 0.8591], ["O", 0.591, 0.0789, 0.648], ["O", 0.118, 0.1408, 0.9807], ["O", 0.0398, 0.8172, 0.885], ["O", 0.9003, 0.6129, 0.6636], ["Al", 0.7792, 0.9293, 0.8183], ["O", 0.6237, 0.9412, 0.8504], ["O", 0.9748, 0.0462, 0.9184], ["O", 0.9497, 0.1927, 0.8519], ["O", 0.0887, 0.3474, 0.8233], ["O", 0.9474, 0.5384, 0.5725], ["O", 0.7575, 0.0749, 0.8001], ["Al", 0.603, 0.7125, 0.5252], ["O", 0.7388, 0.2092, 0.7078], ["Al", 0.6909, 0.1878, 0.828], ["Al", 0.3181, 0.8534, 0.9236], ["O", 0.2344, 0.9859, 0.9377], ["O", 0.6219, 0.2988, 0.6254], ["Al", 0.2599, 0.9469, 0.6236], ["Al", 0.882, 0.1707, 0.9021], ["O", 0.7724, 0.7014, 0.5201], ["O", 0.1494, 0.7655, 0.809], ["O", 0.47, 0.2221, 0.7019], ["O", 0.7775, 0.2893, 0.7961], ["O", 0.6207, 0.4296, 0.7006], ["O", 0.7623, 0.5645, 0.7342], ["Al", 0.7221, 0.4917, 0.8407], ["Al", 0.7405, 0.0841, 0.5161], ["O", 0.2647, 0.1942, 0.5127], ["O", 0.2631, 0.3904, 0.5773], ["O", 0.983, 0.8638, 0.6928], ["O", 0.9364, 0.7212, 0.7485], ["Al", 0.9227, 0.3183, 0.817], ["O", 0.9228, 0.2845, 0.9391], ["O", 0.2698, 0.4338, 0.9384], ["O", 0.0279, 0.1858, 0.4862], ["Al", 0.2521, 0.4315, 0.6352], ["O", 0.8326, 0.0189, 0.6447], ["Al", 0.339, 0.3214, 0.7104], ["Al", 0.7586, 0.9464, 0.602], ["Al", 0.7594, 0.5255, 0.6788], ["O", 0.2112, 0.1361, 0.5869], ["O", 0.5445, 0.6422, 0.7456], ["O", 0.0776, 0.1263, 0.6761], ["Al", 0.9061, 0.8851, 0.7456], ["O", 0.3582, 0.6477, 0.8176], ["Al", 0.3414, 0.66, 0.876], ["Al", 0.1226, 0.1662, 0.5369], ["Al", 0.8649, 0.8294, 0.5243], ["O", 0.9629, 0.7802, 0.9542], ["O", 0.5984, 0.6167, 0.4782], ["O", 0.6042, 0.4551, 0.7998], ["O", 0.9131, 0.4517, 0.4938], ["Al", 0.5847, 0.1879, 0.9191], ["O", 0.6325, 0.1036, 0.4772], ["O", 0.6148, 0.0242, 0.7252], ["O", 0.2692, 0.8123, 0.6501], ["Al", 0.2412, 0.0506, 0.8016], ["Al", 0.8962, 0.4365, 0.9151], ["Al", 0.4396, 0.6093, 0.6021], ["Al", 0.4046, 0.3584, 0.5567], ["O", 0.6919, 0.0714, 0.5702], ["Al", 0.6141, 0.2819, 0.6847], ["Al", 0.1596, 0.4264, 0.8953], ["O", 0.6392, 0.4835, 0.8868], ["Al", 0.9385, 0.5, 0.6261], ["O", 0.7976, 0.2272, 0.5046], ["O", 0.3928, 0.8243, 0.8741], ["O", 0.4978, 0.8405, 0.7845], ["O", 0.6247, 0.138, 0.9727], ["O", 0.3922, 0.9984, 0.5042], ["O", 0.8108, 0.5084, 0.9511], ["O", 0.6224, 0.746, 0.9042], ["Al", 0.4006, 0.8482, 0.5328], ["Al", 0.188, 0.6941, 0.629], ["O", 0.1308, 0.7497, 0.581], ["Al", 0.231, 0.5844, 0.7187], ["O", 0.2588, 0.2054, 0.8196], ["Al", 0.687, 0.8772, 0.8964], ["Al", 0.1072, 0.4356, 0.5672], ["O", 0.7215, 0.184, 0.8866], ["O", 0.373, 0.3734, 0.771], ["Al", 0.2097, 0.1592, 0.6435], ["Al", 0.8004, 0.6817, 0.7699], ["O", 0.149, 0.2402, 0.8986], ["Al", 0.4828, 0.369, 0.8121], ["O", 0.5968, 0.6148, 0.9751], ["O", 0.0115, 0.7974, 0.5184], ["O", 0.8256, 0.8866, 0.8712], ["O", 0.4113, 0.3896, 0.4974], ["Al", 0.4164, 0.4154, 0.9134], ["Al", 0.9866, 0.9974, 0.6623], ["Al", 0.4775, 0.0568, 0.6892], ["O", 0.7753, 0.6192, 0.8186], ["O", 0.2758, 0.7694, 0.5085], ["O", 0.1822, 0.5214, 0.7682], ["O", 0.1119, 0.6663, 0.4633], ["Al", 0.2149, 0.3609, 0.785], ["O", 0.322, 0.0562, 0.6576], ["O", 0.1267, 0.65, 0.6815], ["Al", 0.135, 0.6953, 0.5236], ["O", 0.3251, 0.705, 0.73], ["Al", 0.5874, 0.1629, 0.6001], ["Al", 0.1082, 0.1957, 0.8452], ["O", 0.7117, 0.4751, 0.5541], ["O", 0.6771, 0.8057, 0.6918], ["O", 0.2186, 0.5377, 0.8599]]}, "structure_after_r2scan": {"lattice_angstrom": [[11.336, 0.0, 0.0], [0.0, 11.336, 0.0], [0.0, 0.0, 31.165]], "sites_fractional": [["Ga", 0.002, 0.0169, 0.474], ["Ga", 0.3099, 0.2628, 0.4631], ["Ga", 0.0605, 0.5045, 0.4673], ["Ga", 0.2456, 0.7478, 0.4476], ["Ga", 0.523, 0.9787, 0.4657], ["Ga", 0.7256, 0.2152, 0.4485], ["Ga", 0.4967, 0.4887, 0.4602], ["Ga", 0.71, 0.6899, 0.4411], ["As", 0.148, 0.3634, 0.4174], ["As", 0.3977, 0.1184, 0.4132], ["As", 0.1219, 0.897, 0.4153], ["As", 0.3789, 0.6168, 0.41], ["As", 0.623, 0.3727, 0.4116], ["As", 0.878, 0.1112, 0.4095], ["As", 0.6233, 0.865, 0.4087], ["As", 0.8875, 0.6083, 0.412], ["Ga", 0.0015, 0.2478, 0.3673], ["Ga", 0.2531, 0.0099, 0.3672], ["Ga", 0.9991, 0.7568, 0.3681], ["Ga", 0.2479, 0.4961, 0.3653], ["Ga", 0.499, 0.248, 0.3639], ["Ga", 0.7499, 0.9962, 0.3633], ["Ga", 0.4968, 0.7458, 0.3629], ["Ga", 0.7536, 0.4998, 0.3645], ["As", 0.125, 0.125, 0.3183], ["As", 0.375, 0.375, 0.3183], ["As", 0.125, 0.625, 0.3183], ["As", 0.375, 0.875, 0.3183], ["As", 0.625, 0.125, 0.3183], ["As", 0.875, 0.375, 0.3183], ["As", 0.625, 0.625, 0.3183], ["As", 0.875, 0.875, 0.3183], ["Ga", 0.0, 0.0, 0.2728], ["Ga", 0.25, 0.25, 0.2728], ["Ga", 0.0, 0.5, 0.2728], ["Ga", 0.25, 0.75, 0.2728], ["Ga", 0.5, 0.0, 0.2728], ["Ga", 0.75, 0.25, 0.2728], ["Ga", 0.5, 0.5, 0.2728], ["Ga", 0.75, 0.75, 0.2728], ["As", 0.125, 0.375, 0.2273], ["As", 0.375, 0.125, 0.2273], ["As", 0.125, 0.875, 0.2273], ["As", 0.375, 0.625, 0.2273], ["As", 0.625, 0.375, 0.2273], ["As", 0.875, 0.125, 0.2273], ["As", 0.625, 0.875, 0.2273], ["As", 0.875, 0.625, 0.2273], ["Ga", 0.0, 0.25, 0.1819], ["Ga", 0.25, 0.0, 0.1819], ["Ga", 0.0, 0.75, 0.1819], ["Ga", 0.25, 0.5, 0.1819], ["Ga", 0.5, 0.25, 0.1819], ["Ga", 0.75, 0.0, 0.1819], ["Ga", 0.5, 0.75, 0.1819], ["Ga", 0.75, 0.5, 0.1819], ["As", 0.125, 0.125, 0.1364], ["As", 0.375, 0.375, 0.1364], ["As", 0.125, 0.625, 0.1364], ["As", 0.375, 0.875, 0.1364], ["As", 0.625, 0.125, 0.1364], ["As", 0.875, 0.375, 0.1364], ["As", 0.625, 0.625, 0.1364], ["As", 0.875, 0.875, 0.1364], ["Ga", 0.9982, 0.001, 0.0895], ["Ga", 0.2473, 0.2536, 0.0876], ["Ga", 0.9987, 0.4985, 0.0901], ["Ga", 0.255, 0.7457, 0.0897], ["Ga", 0.4996, 0.9992, 0.089], ["Ga", 0.7532, 0.2478, 0.0899], ["Ga", 0.4978, 0.4991, 0.0897], ["Ga", 0.7475, 0.7561, 0.0916], ["As", 0.1161, 0.3772, 0.0393], ["As", 0.3803, 0.1315, 0.0408], ["As", 0.1311, 0.8775, 0.0459], ["As", 0.3699, 0.6142, 0.0413], ["As", 0.6353, 0.3823, 0.0455], ["As", 0.8676, 0.1187, 0.0404], ["As", 0.6227, 0.8718, 0.0429], ["As", 0.8691, 0.6275, 0.0483], ["Ga", 0.9982, 0.2382, 0.995], ["Ga", 0.2373, 0.0171, 0.9997], ["Ga", 0.0159, 0.7301, 0.0078], ["Ga", 0.2273, 0.5118, 0.9907], ["Ga", 0.5288, 0.2486, 0.0003], ["Ga", 0.7241, 0.0089, 0.9939], ["Ga", 0.5049, 0.735, 0.9984], ["Ga", 0.7354, 0.5282, 0.9982], ["O", 0.463, 0.8907, 0.702], ["O", 0.5171, 0.3156, 0.9436], ["O", 0.2956, 0.5764, 0.6165], ["O", 0.9484, 0.9097, 0.7994], ["O", 0.4654, 0.1925, 0.5674], ["O", 0.8924, 0.8788, 0.5768], ["O", 0.4831, 0.6942, 0.6459], ["O", 0.8177, 0.4121, 0.6401], ["O", 0.4194, 0.8401, 0.9681], ["O", 0.4962, 0.4549, 0.589], ["O", 0.0999, 0.944, 0.6187], ["Al", 0.6024, 0.6034, 0.9175], ["Al", 0.9421, 0.2871, 0.5085], ["O", 0.311, 0.4641, 0.6904], ["O", 0.9787, 0.2142, 0.7614], ["Al", 0.4182, 0.1673, 0.8475], ["Al", 0.3923, 0.7697, 0.6828], ["Al", 0.8309, 0.1586, 0.7554], ["Al", 0.1338, 0.0983, 0.927], ["Al", 0.0517, 0.8791, 0.568], ["Al", 0.8382, 0.5293, 0.5351], ["O", 0.1436, 0.0203, 0.8412], ["Al", 0.6373, 0.7312, 0.6442], ["O", 0.5489, 0.2182, 0.8181], ["O", 0.0977, 0.4446, 0.6258], ["Al", 0.6663, 0.4363, 0.6057], ["O", 0.559, 0.8436, 0.5078], ["Al", 0.4381, 0.6985, 0.7722], ["O", 0.8418, 0.9551, 0.4983], ["Al", 0.0911, 0.6999, 0.9234], ["Al", 0.2092, 0.6173, 0.8121], ["O", 0.3956, 0.0222, 0.8205], ["O", 0.4768, 0.1158, 0.895], ["Al", 0.9307, 0.8924, 0.9155], ["O", 0.1795, 0.0403, 0.7532], ["O", 0.2451, 0.7255, 0.9136], ["Al", 0.4876, 0.9013, 0.834], ["O", 0.7726, 0.9447, 0.9425], ["Al", 0.1022, 0.1587, 0.7317], ["O", 0.4473, 0.5712, 0.9071], ["O", 0.0781, 0.0039, 0.5316], ["Al", 0.6298, 0.5044, 0.7483], ["O", 0.7518, 0.8311, 0.7704], ["O", 0.6736, 0.5783, 0.6361], ["O", 0.123, 0.6328, 0.9773], ["O", 0.0428, 0.2894, 0.5532], ["O", 0.2056, 0.2766, 0.7358], ["O", 0.6722, 0.8169, 0.5993], ["O", 0.3562, 0.9327, 0.5763], ["O", 0.8682, 0.0214, 0.7249], ["Al", 0.9927, 0.7015, 0.6951], ["Al", 0.6078, 0.8618, 0.7354], ["O", 0.4766, 0.6905, 0.5567], ["O", 0.0456, 0.4983, 0.9122], ["Al", 0.0708, 0.8702, 0.832], ["O", 0.2846, 0.2819, 0.6559], ["O", 0.4123, 0.3461, 0.8617], ["O", 0.1395, 0.5255, 0.5245], ["Al", 0.7384, 0.0471, 0.6886], ["Al", 0.3533, 0.0832, 0.5485], ["O", 0.8668, 0.4064, 0.859], ["O", 0.5983, 0.0655, 0.6468], ["O", 0.1257, 0.1373, 0.9816], ["O", 0.0448, 0.8136, 0.8841], ["O", 0.9081, 0.6028, 0.6649], ["Al", 0.7875, 0.9236, 0.818], ["O", 0.6321, 0.9355, 0.8496], ["O", 0.9838, 0.045, 0.9184], ["O", 0.96, 0.186, 0.8514], ["O", 0.0973, 0.3394, 0.8208], ["O", 0.952, 0.5258, 0.5729], ["O", 0.7656, 0.0694, 0.7997], ["Al", 0.6106, 0.7056, 0.5267], ["O", 0.745, 0.1991, 0.7065], ["Al", 0.6987, 0.1851, 0.8273], ["Al", 0.3317, 0.857, 0.9235], ["O", 0.2404, 0.9835, 0.9381], ["O", 0.628, 0.288, 0.626], ["Al", 0.2645, 0.9393, 0.6216], ["Al", 0.8872, 0.1641, 0.9005], ["O", 0.7768, 0.6885, 0.5225], ["O", 0.1539, 0.7573, 0.8095], ["O", 0.4763, 0.2145, 0.7014], ["O", 0.7895, 0.2817, 0.7953], ["O", 0.6318, 0.4196, 0.7012], ["O", 0.7712, 0.5595, 0.7339], ["Al", 0.7348, 0.4899, 0.8416], ["Al", 0.7481, 0.0724, 0.5163], ["O", 0.2692, 0.1874, 0.5137], ["O", 0.2674, 0.3777, 0.5777], ["O", 0.9929, 0.8583, 0.6915], ["O", 0.9409, 0.7182, 0.7472], ["Al", 0.9353, 0.3082, 0.8161], ["O", 0.9266, 0.2763, 0.9389], ["O", 0.2791, 0.4283, 0.9389], ["O", 0.0372, 0.1788, 0.4859], ["Al", 0.2562, 0.4258, 0.6351], ["O", 0.8394, 0.0096, 0.6445], ["Al", 0.347, 0.3141, 0.7103], ["Al", 0.7644, 0.9385, 0.6017], ["Al", 0.766, 0.5192, 0.6786], ["O", 0.2218, 0.1197, 0.5865], ["O", 0.5501, 0.6303, 0.7466], ["O", 0.0853, 0.1188, 0.6749], ["Al", 0.9153, 0.8802, 0.7447], ["O", 0.3672, 0.6461, 0.8178], ["Al", 0.3503, 0.6609, 0.876], ["Al", 0.1274, 0.1564, 0.5376], ["Al", 0.8682, 0.8169, 0.5253], ["O", 0.974, 0.7833, 0.9543], ["O", 0.6019, 0.6106, 0.4787], ["O", 0.6169, 0.4476, 0.8012], ["O", 0.9176, 0.439, 0.4945], ["Al", 0.5924, 0.1847, 0.9198], ["O", 0.6356, 0.0953, 0.4781], ["O", 0.6198, 0.015, 0.7246], ["O", 0.275, 0.8053, 0.6489], ["Al", 0.2538, 0.0459, 0.8004], ["Al", 0.9068, 0.4284, 0.9155], ["Al", 0.4444, 0.6009, 0.6016], ["Al", 0.41, 0.3502, 0.5566], ["O", 0.7007, 0.0618, 0.57], ["Al", 0.6206, 0.2732, 0.6848], ["Al", 0.1712, 0.4213, 0.8955], ["O", 0.6503, 0.4856, 0.8872], ["Al", 0.9462, 0.4908, 0.6271], ["O", 0.8046, 0.2164, 0.5057], ["O", 0.4067, 0.8221, 0.8741], ["O", 0.5074, 0.8333, 0.7832], ["O", 0.6289, 0.1346, 0.9725], ["O", 0.3985, 0.9891, 0.5041], ["O", 0.8204, 0.4997, 0.9519], ["O", 0.6378, 0.7446, 0.9074], ["Al", 0.4074, 0.8402, 0.5321], ["Al", 0.1939, 0.6865, 0.6292], ["O", 0.1364, 0.739, 0.5807], ["Al", 0.2384, 0.5743, 0.7187], ["O", 0.2692, 0.2006, 0.8191], ["Al", 0.6961, 0.8764, 0.8972], ["Al", 0.1122, 0.4274, 0.5671], ["O", 0.7286, 0.1796, 0.8862], ["O", 0.384, 0.3687, 0.7702], ["Al", 0.2208, 0.1512, 0.643], ["Al", 0.8054, 0.676, 0.7699], ["O", 0.1604, 0.2349, 0.8979], ["Al", 0.4903, 0.3645, 0.8118], ["O", 0.6021, 0.6081, 0.9761], ["O", 0.0154, 0.7839, 0.5192], ["O", 0.8338, 0.8855, 0.8707], ["O", 0.4162, 0.3783, 0.4971], ["Al", 0.4254, 0.4146, 0.9129], ["Al", 0.995, 0.989, 0.6603], ["Al", 0.4838, 0.0446, 0.688], ["O", 0.7878, 0.6168, 0.8192], ["O", 0.281, 0.7636, 0.5076], ["O", 0.1917, 0.5161, 0.769], ["O", 0.1177, 0.6554, 0.463], ["Al", 0.2256, 0.3542, 0.785], ["O", 0.3305, 0.0446, 0.6575], ["O", 0.1343, 0.6421, 0.6816], ["Al", 0.1416, 0.6858, 0.5226], ["O", 0.3326, 0.6952, 0.7286], ["Al", 0.5937, 0.1537, 0.5999], ["Al", 0.1199, 0.188, 0.8453], ["O", 0.7149, 0.4611, 0.5537], ["O", 0.6855, 0.7967, 0.691], ["O", 0.227, 0.5358, 0.8609]]}, "definitions": "The barrier for holes is the channel's valence edge less the insulator's, and that for electrons is the insulator's conduction edge less the channel's. By our own rule, the glass's valence edge passes over one filled level for every 20 anions, which in oxides usually puts it 0.2 to 0.7 eV under the highest, and with nitrogen can put it further. Its conduction edge passes over up to as many empty levels that are spread over fewer than ten atoms.", "run_times": ["r²SCAN and HSE06 on the channel's crystal in our DFT code (8 atoms): 46 s on 16 vCPUs (Intel Xeon).", "melt, quench and vibrations of the glass with PET-MAD, 6 runs (125 atoms): 1,840 to 2,189 s each on 4 vCPUs (Intel Xeon).", "r²SCAN relaxation of the glass in our DFT code, 6 runs (125 atoms): 111 to 282 s each on 16 vCPUs (AMD EPYC, Intel Xeon).", "levels of the glass in our DFT code, once with HSE06 and twice with dielectric-dependent PBE0, 6 runs (125 atoms): 141 to 354 s each on 16 vCPUs (AMD EPYC, Intel Xeon).", "melt and quench of the insulator on the channel with PET-MAD, 10 runs (255 atoms): 666 to 1,733 s each on 16 vCPUs (AMD EPYC, Intel Xeon).", "r²SCAN dynamics of the stack in our DFT code, 390 runs (255 atoms): 588 to 5,120 s each on 16 vCPUs (AMD EPYC, Intel Xeon).", "r²SCAN relaxation of the stack in our DFT code, 20 runs (255 atoms): 147 to 330 s each on 16 vCPUs (AMD EPYC, Intel Xeon)."]}